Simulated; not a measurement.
{"formula": "K3Nd3P4S16", "space_group": "C2/c", "property": "band gap", "method": {"name": "HSE06, without phonons or spin–orbit coupling", "program": "our DFT code", "known_error": "In our tests on six semiconductors with 4f electrons in the core, HSE06's gap was narrower than the measured one, mostly an edge of absorption, by 0.35 eV on average and by up to 0.6."}, "notes": ["HSE06's band edges were sought on its k-mesh, at points where the ground state's bands lie at or near their edges, and where its own levels pointed to a narrower gap. So a place that symmetry doesn't fix is usually taken from those bands, and is only rough.", "Real 4f levels can lie within the gap, and absorb light below it.", "Coordinates of k are in the reciprocal axes of the conventional cell.", "The remaining notes are on the crystal's structure and ground state.", "Nd is calculated as trivalent, with its 4f electrons held in the core, so their moment and levels are left out. Its PAW file is pslibrary's, regenerated with an added f projector that was set by agreement with VASP."], "values": {"band_gap_eV": 3.43, "gap_type": "indirect, but nearly direct", "valence_top_at": "near k = (0.32, 0.13, 0.29)", "conduction_bottom_at": "near k = (0.57, 0.03, 0.1)", "least_direct_gap_eV": 3.45, "least_direct_gap_at": "near k = (0.45, 0.04, 0.23)"}, "structure": {"cell": {"a": 16.202, "b": 11.626, "c": 14.662, "beta": 90.22}, "sites": [["K", "4a", 0, 0, 0], ["K", "8f", 0.2104, 0.179, 0.3392], ["Nd", "4e", 0, 0.7498, 0.25], ["Nd", "8f", 0.13, 0.3815, 0.0134], ["P", "8f", 0.0831, 0.3141, 0.5221], ["P", "8f", 0.1849, 0.1454, 0.8589], ["S", "8f", 0.0105, 0.2611, 0.4159], ["S", "8f", 0.0204, 0.4335, 0.6029], ["S", "8f", 0.0927, 0.0473, 0.806], ["S", "8f", 0.1121, 0.1808, 0.6049], ["S", "8f", 0.1608, 0.3156, 0.8263], ["S", "8f", 0.1859, 0.3926, 0.4735], ["S", "8f", 0.1853, 0.1314, 0.9984], ["S", "8f", 0.2031, 0.3999, 0.1912]], "relaxed_in": "r²SCAN+rVV10", "starting_structure": "a measured one from the Crystallography Open Database"}, "ground_state": {"method": "r²SCAN+rVV10", "program": "our DFT code", "energy_above_hull_meV_per_atom": 0, "band_gap_eV": 2.71, "magnetic_order_without_4f_moments": "none"}, "notes_on_the_results": {"notes": ["At their nearest, the two edges' k-points lie 0.14 Å⁻¹ apart."]}, "run_times": {"this_property": ["Our DFT code, HSE06 single point with band energies (52 atoms, 4 k-points, bands at 6 k-points): 15 min on 32 vCPUs (Intel Xeon)."]}}